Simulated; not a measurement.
{"material": "amorphous SiO₂/largely crystalline HfO₂ with an oxide layer of 75% Ag and 25% Ti", "family": "dipole layers between amorphous silica and largely crystalline hafnia", "design": {"dopant": "Ag", "codopant": "Ti", "share": 25}, "added_cations_1e14_per_cm2": {"Ag": 5.44, "Ti": 1.81}, "method": "Learned potentials made this structure. NEP89 quenched the two films, and PET-MAD relaxed them, and then, with every mass set to 25 u, melted the middle of the stack at 5000 K, held it at 3200 K for 4.5 ps, cooled it to 1400 K in 9 ps and then to 100 K, and relaxed it. r²SCAN at 500 eV (PAW, Γ point, dipole correction) then relaxed it for up to 12 steps, towards 0.12 eV/Å. Atoms tagged 0 stayed where the potentials put them, and those tagged 2 moved as one body. The undoped stacks' and crystalline oxides' values were calculated beforehand in the DFT code, with the same PAW files. A threshold shift is the vacuum step of a blank, which is the same stack with a layer of HfO₂, less this stack's.", "check_against_measurements": "This method missed its check: for six elements, differences between mean shifts were 0.32 V off, where 0.25 was allowed and predicting no change gives 0.44. That supports a large change's direction, and not its size. The other quantities are unchecked. No measured shift was compared for Ag. Measured with Ti alone, in other stacks: about +0.25 V for 1 nm of its oxide (Maeng et al., Applied Physics Letters 96, 082905, 2010).", "limits": "There is no silicon channel, gate metal or fixed charge, and the layer was put at the interface by hand. The potentials have no explicit long-range electrostatics. PET-MAD's energies favour large dipoles more than r²SCAN's do, so it probably exaggerates differences between layers. The slab's free faces can set its gap. The melt's height is fixed by an assumed volume for each oxide, which the added thickness mostly repeats.", "note": "This is one small glass. Its step scatters from glass to glass by 0.6 to 1.2 V, depending on the layer, so only the mean of many is a prediction. A state's shares are as the DFT code divides it among the atoms, and another division would give other shares.", "zero_of_the_shifts": "The blank only adds HfO₂ to HfO₂, which should shift nothing, yet its vacuum step lies 0.26 ± 0.05 V from that of the stack with no layer, for an unknown cause. So the zero of these shifts is unsure by about that much, and those from the blank were mostly more negative than the measured ones.", "threshold_shift_of_all_cells_V": {"mean": -0.882, "standard_error": 0.079, "cells": 122, "mean_from_the_stack_with_no_layer": -0.603}, "r2SCAN": {"vacuum_step_hafnia_less_silica_eV": -0.897, "slab_gap_eV": 2.011, "highest_filled_state_shares": {"O": 0.48, "Si": 0.01, "Hf": 0.02, "Ag": 0.49, "Ti": 0.0}, "lowest_empty_state_shares": {"O": 0.31, "Si": 0.01, "Hf": 0.03, "Ag": 0.59, "Ti": 0.06}, "threshold_shift_V": -0.711, "largest_force_left_eV_per_angstrom": 0.106, "dopants": {"Ag": {"effective_coordination_number": 2.07, "oxygen_bond_angstrom": 2.185, "share_of_its_oxygens_on_Si": 0.36, "share_of_its_oxygens_on_Hf": 0.64}, "Ti": {"effective_coordination_number": 4.59, "oxygen_bond_angstrom": 1.893, "share_of_its_oxygens_on_Si": 0.2, "share_of_its_oxygens_on_Hf": 0.8}}, "Si_O_Si_bridges": 46, "oxygens_on_one_Si": 4, "O_O_bonds": 0}, "structure_from_the_learned_potentials": {"cell_angstrom": [10.5, 10.5, 28.0], "elements": "O O O Si O Si O Si O O O Si Si O Si O Si O O Si O O O Si Si O O O Si Si O Si O Si O Si O Si O Si O O Si O Si O O O O Si O O O O O O O O O O Si O Si O Si O O O O O Si O Hf Hf O Hf O O O O O O Hf O Hf Hf O Hf O Hf O O O O O Hf Hf Hf O O Hf O Hf O O O O Hf Hf O O O Hf O O O Hf O O Hf O O O Hf O O O O O O Hf O Hf O O O Hf O O Hf O O Hf O O Ag O O Ti Ag O O Ag Ag O O Ag Ag Ti", "tags": "111010011010001111101001000000111001010101100100101101010011110010001110222112122122121111221112111212121121212122121122212221212111212212121221111111111111111", "positions_angstrom": [[2.822, 5.64, 9.687], [4.488, 1.814, 12.019], [4.513, 0.423, 9.626], [3.048, 6.274, 8.243], [5.938, 6.204, 9.747], [3.704, 4.766, 5.777], [3.866, 1.414, 7.288], [4.616, 0.428, 11.287], [0.695, 8.829, 11.862], [5.513, 8.206, 5.163], [6.298, 7.66, 12.057], [8.765, 9.824, 6.095], [5.03, 0.634, 8.105], [2.208, 0.648, 5.339], [2.315, 8.863, 11.314], [6.081, 10.208, 11.59], [5.68, 7.424, 8.754], [8.43, 8.761, 11.333], [8.484, 1.632, 9.683], [8.962, 6.721, 6.287], [4.824, 6.104, 13.328], [8.94, 5.704, 7.566], [10.147, 10.12, 5.251], [3.304, 6.137, 12.731], [7.987, 1.631, 8.082], [7.657, 6.452, 5.316], [0.04, 3.918, 8.724], [5.44, 9.821, 7.213], [5.764, 9.775, 5.606], [8.961, 4.293, 8.363], [3.389, 9.933, 11.85], [6.807, 8.849, 11.121], [0.945, 1.263, 9.057], [3.611, 1.467, 5.687], [2.461, 5.691, 5.174], [6.385, 6.278, 12.862], [8.666, 0.412, 7.285], [9.127, 1.884, 11.189], [1.766, 6.825, 7.421], [0.987, 10.144, 8.907], [6.324, 6.992, 7.36], [7.819, 4.367, 9.575], [3.416, 4.292, 10.395], [6.371, 1.542, 8.155], [6.106, 6.777, 5.755], [9.763, 0.456, 11.696], [8.414, 3.063, 7.433], [5.112, 5.533, 5.351], [2.109, 9.287, 9.751], [1.471, 6.856, 5.812], [6.393, 8.648, 9.547], [10.113, 9.512, 9.508], [4.819, 0.511, 5.011], [3.153, 4.712, 11.955], [8.879, 8.308, 6.692], [4.998, 3.935, 10.12], [3.632, 4.993, 7.398], [3.628, 3.132, 5.365], [2.87, 7.408, 11.805], [10.479, 2.801, 11.0], [9.84, 9.486, 11.092], [2.456, 6.08, 14.115], [1.202, 9.896, 5.757], [1.726, 8.403, 5.278], [6.406, 4.786, 10.296], [1.096, 9.805, 7.362], [4.09, 7.516, 8.441], [7.354, 10.024, 5.279], [8.32, 2.396, 12.453], [2.402, 3.141, 9.916], [0.851, 2.79, 9.638], [10.402, 6.494, 5.545], [4.006, 9.337, 22.555], [9.263, 9.332, 22.567], [5.153, 0.584, 22.989], [2.923, 9.297, 18.824], [1.641, 7.538, 19.248], [0.226, 2.332, 21.171], [0.348, 0.599, 15.529], [5.478, 5.836, 21.17], [5.149, 4.086, 22.984], [6.832, 9.45, 17.354], [4.002, 5.833, 22.555], [8.009, 2.332, 20.984], [5.461, 0.531, 17.789], [1.344, 0.584, 21.453], [6.794, 4.183, 19.056], [0.515, 7.574, 17.259], [6.738, 2.113, 17.347], [8.128, 5.745, 18.9], [0.229, 9.333, 21.172], [8.004, 5.835, 20.984], [9.943, 7.134, 15.608], [9.278, 3.968, 19.172], [9.983, 6.074, 18.162], [1.339, 7.582, 21.449], [5.462, 3.757, 17.192], [2.923, 2.293, 18.828], [7.082, 7.574, 19.338], [2.713, 0.588, 22.928], [0.268, 0.516, 17.523], [10.406, 7.578, 22.982], [3.132, 5.808, 18.863], [5.148, 7.584, 22.986], [1.597, 4.202, 19.251], [4.104, 3.936, 18.879], [7.967, 0.584, 22.946], [5.572, 7.744, 17.44], [4.003, 2.333, 22.557], [1.554, 0.539, 19.259], [2.752, 5.83, 20.966], [1.651, 9.321, 17.248], [1.34, 4.082, 21.45], [2.758, 9.344, 20.967], [4.079, 0.584, 19.233], [5.484, 9.336, 21.176], [8.148, 2.284, 18.808], [4.274, 4.193, 15.468], [2.709, 4.085, 22.923], [9.261, 2.329, 22.567], [0.224, 5.831, 21.167], [9.696, 9.009, 17.776], [7.963, 7.584, 22.94], [6.594, 4.084, 21.466], [10.406, 4.08, 22.985], [9.743, 4.538, 15.897], [2.756, 2.331, 20.966], [4.771, 5.755, 17.435], [2.71, 7.586, 22.918], [6.792, 0.568, 19.383], [8.119, 9.433, 18.89], [9.532, 2.282, 17.336], [9.258, 5.83, 22.566], [7.479, 6.586, 17.083], [7.963, 4.083, 22.94], [8.013, 9.341, 20.985], [0.131, 3.959, 17.695], [10.41, 0.581, 22.987], [4.336, 9.421, 17.302], [6.598, 0.585, 21.47], [1.509, 2.391, 17.394], [5.483, 2.334, 21.176], [6.593, 7.585, 21.467], [4.213, 7.597, 19.016], [7.04, 4.39, 15.927], [2.287, 1.687, 15.216], [4.715, 7.412, 15.626], [4.221, 2.043, 17.115], [8.305, 5.773, 15.625], [7.352, 3.263, 14.14], [2.209, 6.084, 16.973], [6.714, 5.006, 11.879], [9.712, 1.653, 14.126], [4.388, 2.891, 13.782], [9.285, 0.593, 19.065], [7.497, 6.309, 14.022], [0.818, 4.658, 14.483], [0.111, 8.056, 13.869], [3.708, 5.959, 15.68]]}, "structure_after_r2SCAN": {"cell_angstrom": [10.5, 10.5, 28.0], "elements": "O O O Si O Si O Si O O O Si Si O Si O Si O O Si O O O Si Si O O O Si Si O Si O Si O Si O Si O Si O O Si O Si O O O O Si O O O O O O O O O O Si O Si O Si O O O O O Si O Hf Hf O Hf O O O O O O Hf O Hf Hf O Hf O Hf O O O O O Hf Hf Hf O O Hf O Hf O O O O Hf Hf O O O Hf O O O Hf O O Hf O O O Hf O O O O O O Hf O Hf O O O Hf O O Hf O O Hf O O Ag O O Ti Ag O O Ag Ag O O Ag Ag Ti", "tags": "111010011010001111101001000000111001010101100100101101010011110010001110222112122122121111221112111212121121212122121122212221212111212212121221111111111111111", "positions_angstrom": [[2.797, 5.603, 9.658], [4.367, 1.776, 11.941], [4.486, 0.371, 9.6], [3.048, 6.274, 8.243], [5.908, 6.166, 9.704], [3.704, 4.766, 5.777], [3.866, 1.414, 7.288], [4.548, 0.372, 11.256], [0.625, 8.877, 11.861], [5.513, 8.206, 5.163], [6.19, 7.628, 11.967], [8.765, 9.824, 6.095], [5.03, 0.634, 8.105], [2.208, 0.648, 5.339], [2.225, 8.835, 11.288], [6.022, 10.193, 11.587], [5.676, 7.414, 8.75], [8.375, 8.759, 11.354], [8.477, 1.634, 9.658], [8.962, 6.721, 6.287], [4.624, 6.077, 13.168], [8.94, 5.704, 7.566], [10.147, 10.12, 5.251], [3.104, 6.056, 12.615], [7.987, 1.631, 8.082], [7.657, 6.452, 5.316], [0.04, 3.918, 8.724], [5.44, 9.821, 7.213], [5.764, 9.775, 5.606], [8.961, 4.293, 8.363], [3.348, 9.855, 11.819], [6.758, 8.842, 11.111], [0.861, 1.248, 9.034], [3.611, 1.467, 5.687], [2.461, 5.691, 5.174], [6.181, 6.238, 12.76], [8.666, 0.412, 7.285], [9.078, 1.907, 11.168], [1.766, 6.825, 7.421], [0.921, 10.134, 8.9], [6.324, 6.992, 7.36], [7.808, 4.363, 9.563], [3.381, 4.228, 10.326], [6.371, 1.542, 8.155], [6.106, 6.777, 5.755], [9.677, 0.475, 11.688], [8.414, 3.063, 7.433], [5.112, 5.533, 5.351], [2.035, 9.274, 9.733], [1.471, 6.856, 5.812], [6.397, 8.639, 9.525], [10.039, 9.516, 9.499], [4.819, 0.511, 5.011], [3.028, 4.608, 11.871], [8.879, 8.308, 6.692], [4.961, 3.887, 10.042], [3.632, 4.993, 7.398], [3.628, 3.132, 5.365], [2.704, 7.343, 11.703], [10.452, 2.794, 10.996], [9.772, 9.507, 11.087], [2.158, 5.97, 13.929], [1.202, 9.896, 5.757], [1.726, 8.403, 5.278], [6.363, 4.742, 10.244], [1.096, 9.805, 7.362], [4.09, 7.516, 8.441], [7.354, 10.024, 5.279], [8.178, 2.465, 12.34], [2.382, 3.075, 9.826], [0.816, 2.767, 9.626], [10.402, 6.494, 5.545], [3.453, 9.171, 22.357], [8.71, 9.166, 22.369], [4.6, 0.418, 22.791], [2.42, 9.138, 18.644], [1.103, 7.368, 19.07], [-0.326, 2.166, 20.972], [-0.091, 0.379, 15.37], [4.925, 5.67, 20.972], [4.596, 3.92, 22.786], [6.333, 9.304, 17.152], [3.449, 5.667, 22.356], [7.456, 2.166, 20.786], [4.933, 0.38, 17.583], [0.791, 0.418, 21.254], [6.258, 4.021, 18.87], [0.035, 7.399, 17.123], [6.231, 1.954, 17.143], [7.595, 5.568, 18.722], [-0.324, 9.168, 20.974], [7.451, 5.669, 20.785], [9.555, 6.986, 15.432], [8.736, 3.795, 18.967], [9.439, 5.88, 17.934], [0.786, 7.416, 21.25], [4.977, 3.607, 17.018], [2.401, 2.137, 18.622], [6.525, 7.418, 19.149], [2.16, 0.422, 22.729], [-0.253, 0.31, 17.359], [9.853, 7.412, 22.784], [2.636, 5.64, 18.704], [4.595, 7.418, 22.787], [1.073, 4.032, 19.054], [3.585, 3.774, 18.688], [7.414, 0.418, 22.747], [5.086, 7.598, 17.295], [3.45, 2.167, 22.359], [1.019, 0.384, 19.061], [2.199, 5.664, 20.767], [1.155, 9.144, 17.071], [0.787, 3.916, 21.252], [2.204, 9.179, 20.769], [3.552, 0.431, 19.034], [4.931, 9.171, 20.977], [7.626, 2.111, 18.61], [3.81, 4.078, 15.322], [2.156, 3.919, 22.725], [8.708, 2.163, 22.368], [-0.329, 5.665, 20.968], [9.197, 8.821, 17.637], [7.41, 7.418, 22.742], [6.041, 3.918, 21.268], [9.853, 3.915, 22.786], [9.348, 4.367, 15.683], [2.203, 2.166, 20.768], [4.306, 5.611, 17.304], [2.157, 7.42, 22.719], [6.25, 0.402, 19.183], [7.589, 9.264, 18.696], [9.021, 2.092, 17.14], [8.705, 5.664, 22.368], [6.991, 6.466, 16.929], [7.41, 3.917, 22.742], [7.46, 9.176, 20.786], [-0.385, 3.762, 17.502], [9.857, 0.415, 22.789], [3.83, 9.252, 17.136], [6.045, 0.419, 21.271], [1.002, 2.223, 17.181], [4.93, 2.168, 20.978], [6.04, 7.419, 21.269], [3.683, 7.441, 18.853], [6.615, 4.272, 15.793], [1.747, 1.689, 14.962], [4.245, 7.268, 15.479], [3.71, 1.903, 16.92], [7.924, 5.646, 15.536], [7.002, 3.157, 14.008], [1.728, 5.942, 16.821], [6.6, 4.958, 11.833], [9.372, 1.649, 14.094], [4.043, 2.796, 13.678], [8.748, 0.42, 18.874], [7.229, 6.274, 13.962], [0.442, 4.618, 14.289], [-0.137, 8.125, 13.86], [3.233, 5.832, 15.586]]}, "run_times": ["melt and quench of 2 cells with the learned potential PET-MAD, 64 runs (159 atoms): 2,038 to 5,096 s each on 4 vCPUs (AMD EPYC, Intel Xeon).", "r²SCAN relaxation, 122 runs (159 atoms): 91 to 1,051 s each on 16 vCPUs (AMD EPYC, Intel Xeon).", "HSE06 single point, 4 runs (159 atoms): 439 to 852 s each on 16 vCPUs (AMD EPYC, Intel Xeon)."]}